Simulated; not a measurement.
{"formula": "Sr2Bi2O5", "space_group": "P2_1/m", "property": "point defect", "of": {"defect": "Pb on Bi's site", "site": ["Bi", "2e", 0.617, 0.25, 0.0364]}, "method": {"name": "r²SCAN supercell at one k-point, searched from several starting structures in PBEsol, corrected for its size, and set against HSE06's band edges", "program": "VASP 6.6.1, with our DFT code for the band edges and the permittivity, and pydefect 0.10.1 for the correction", "known_error": "Twenty-four acceptors' levels were 0.26 eV from measured ones on average, and mostly too deep, and localised holes were up to 0.8 eV too deep; formation energies were 0.5 eV off for Schottky and Frenkel pairs, nearly all in halides, and a like calculation of neutral oxygen vacancies was 0.8 eV off."}, "notes": ["Charges from +1 to −1 were calculated, in a supercell of 54 atoms whose images lie 9.7 Å apart. There, at one mean-value k-point, away from Γ, VASP relaxed nine defect structures with PBEsol, and then, with r²SCAN, the best at each charge that the defect held. A relaxation stops, often at its first step in the second functional, once it is predicted to gain under 4 meV more in the first or 8 meV in the second, and that gain is counted. One that runs out of steps may have up to 50 meV left. The size correction (after Kumagai and Oba) uses a static permittivity of 8.6 to 10.5 by axis. Of two sites it is on the one that is lowest at a charge of −1, by 0.03 eV in PBEsol. Its other charges were started only there, and on another site its levels may differ.", "Spin–orbit coupling is left out, and could move a level in the 6p shell of Pb by half an eV or more, though hardly one in its 6s shell.", "Only the nearest neighbours are listed, so longer bonds may be left out. In such a compound of Bi, HSE06's gap may be too wide as well as too narrow, and the levels' depths err with it. The edges' error also passes into the formation energies of charged states, and of those with a shallow or localised carrier."], "caution": "Some of these results are doubtful; see the notes after them.", "values": {"host_band_gap_eV": 3.21, "stable_charges": [0, -1], "further_charges_may_be_stable": true, "transition_levels": [{"charges": "0/-1", "above_valence_band_eV": 1.41, "below_conduction_band_eV": 1.8, "kind": "hole localised at the defect"}], "formation_energy_with_fermi_level_at_valence_band_top_eV": {"0": 0.67, "-1": 2.09}, "formation_energy_with_fermi_level_in_mid_gap_eV": 0.48, "growth_for_these_energies": {"favours_the_defect": "most", "chemical_potentials_from_elements_at_0_K_eV": {"Pb": -1.4, "Bi": -1.78}, "in_equilibrium_with": ["solid PbO from the Materials Project", "solid Sr₂PbO₄ from the Materials Project"]}, "unpaired_electrons": {"0": 1, "-1": 0}}, "structure": {"cell": {"a": 7.433, "b": 6.186, "c": 7.666, "beta": 104.49}, "sites": [["Sr", "2e", 0.1058, 0.25, 0.1495], ["Sr", "2e", 0.1325, 0.25, 0.6579], ["Bi", "2e", 0.617, 0.25, 0.0364], ["Bi", "2e", 0.6333, 0.25, 0.5256], ["O", "2e", 0.5162, 0.25, 0.7518], ["O", "4f", 0.1719, 0.5106, 0.4091], ["O", "4f", 0.1865, 0.5106, 0.9276]], "relaxed_in": "r²SCAN", "starting_structure": "a calculated one from the Materials Project"}, "ground_state": {"method": "r²SCAN", "program": "our DFT code", "energy_above_hull_meV_per_atom": 0, "magnetic_order": "none"}, "notes_on_the_results": {"notes": ["Aligned by the mean electrostatic potential, HSE06's valence-band top lies 0.42 eV below r²SCAN's, and its conduction-band bottom 0.13 eV above r²SCAN's, whose gap is 2.66 eV with the supercell's settings. These values leave out spin–orbit coupling, which narrows the ground state's gap by 0.06 eV. Unless it is said below, a deep level stays put while those edges move, so its depth changes by that edge's shift.", "At the level (0/−1) the hole is localised on and around one Pb (one with 3 O neighbours). Its energy is taken from the orbital that it empties, in the distorted cell with that orbital filled, since r²SCAN would spread it out, and moves with the valence-band top from r²SCAN to HSE06. In our tests holes that spread this far over their neighbours came out 0.2 to 0.3 eV too deep in a cell of the usual size. It isn't known whether the defect can turn positive, since no starting structure put a second hole into the first one's distortion.", "At a charge of −1, it has 3 O at 2.16 to 2.26 Å, where Bi had 3 O at 2.05 to 2.12 Å. At a charge of 0 the defect has the localised hole. 26% of its orbital is on one Pb, with 51% in all on three O nearby. The Pb's 3 bonds to O, of 2.16 to 2.26 Å, shorten by between 0.07 and 0.09 Å.", "The following capture's numbers are only for information, and aren't settled, since the carrier is loosely trapped, and in GaN such a one's emission came out 0.8 eV too low. At a charge of 0 the defect can capture an electron from the conduction-band bottom, which frees 1.80 eV. The atoms then move, by 3.0 amu^½ Å in mass-weighted distance, and give 0.61 eV to phonons, so the emission peaks at 1.19 eV. Of that relaxation, 0.26 eV is the correction for the cell's size, mostly for the ions' polarisation beyond it. The motion and its forces are only those within the cell. By the forces that set off that motion, the phonons' mean energy is 50 meV, and so the Huang–Rhys factor is 12. That makes the band 0.41 eV wide at half its height in the cold, and 0.48 eV at 300 K. The two states' parabolas cross 0.58 eV up, which is the classical barrier to capture without light. Any error in HSE06's gap passes into these energies.", "These further numbers aren't settled. A state at a charge of +1 isn't counted, since this method can't put a further, loosely held hole on the same footing as the trapped first one. If it is counted, then by r²SCAN's own states, at +1, 0 and −1, without the trapped one, (+1/0) lies 0.34 eV above the valence-band top.", "O₂ is taken as no richer than at 1000 K and 1 bar, and all else is at 0 K. With the Fermi level less than 1.12 eV below the conduction-band bottom its energy is below zero, so it would form until it had pushed the Fermi level back.", "The remaining notes are on the crystal's structure and ground state.", "Without spin–orbit coupling, a wide gap in r²SCAN of an oxide of Bi is typically within about 10% of the measured edge of absorption."]}, "run_times": {"this_property": ["Our DFT code, r²SCAN single point (18 atoms, 24 k-points): 19 s on 4 vCPUs (Intel Xeon Platinum 8259CL).", "Our DFT code, HSE06 single point with band energies (18 atoms, 24 k-points, bands at 3 k-points): 1.8 min on 16 vCPUs (AMD EPYC).", "Our DFT code, r²SCAN single point with band energies (18 atoms, 75 k-points, bands at 4 k-points): 19 s on 4 vCPUs (AMD EPYC).", "Our DFT code, r²SCAN DFPT Γ-point phonons, permittivity and Born charges with their ground state (18 atoms, 48 k-points, further k-points of its own for the field's response): 92 s on 16 vCPUs (AMD EPYC).", "pydefect, finite-size charge corrections, 15 runs: 2 to 5 s each on 4 vCPUs, summing to 46 s.", "Its runs, timed or not, include those on the perfect crystal, and any on an element, but not those behind its hull of competing phases."]}}